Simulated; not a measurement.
{"formula": "LaSbTe", "space_group": "I4/mmm", "property": "electric field gradients and quadrupole couplings", "method": {"name": "r²SCAN+rVV10", "program": "dft", "known_error": "In our tests on 74 crystals, 83 quadrupole couplings of various elements lay typically 10% from the measured ones, and within 25% four times in five, though small ones can be far off."}, "notes": ["The gradients are for atoms at rest. Vzz is the tensor's principal value of largest size. A coupling is the size of eQVzz/h, for the isotope's tabulated quadrupole moment Q (Stone, IAEA, INDC(NDS)-0833, 2021).", "Spin–orbit coupling is left out, which can move the gradients at and beside Sb and Te. In our tests it moved some heavy elements' by next to nothing, and Bi's in Bi₂Se₃ by over half."], "caution": "Some of these results are doubtful; see the notes after them.", "values": {"sites": {"La": {"Vzz_1e21_V_per_m2": 3.48, "asymmetry": 0.0, "isotope": "139La", "quadrupole_coupling_size_MHz": 17.3, "highest_NQR_line_MHz": 3.71}, "Sb": {"Vzz_1e21_V_per_m2": -47.4, "asymmetry": 0.2, "Vzz_axis": "along c", "isotope": "121Sb", "quadrupole_coupling_size_MHz": 623, "highest_NQR_line_MHz": 185}, "Te": {"Vzz_1e21_V_per_m2": -2.98, "asymmetry": 0.0}}}, "structure": {"cell": {"a": 4.391, "c": 19.344}, "sites": [["La", "4e", 0, 0, 0.1389], ["Sb", "4c", 0, 0.5, 0], ["Te", "4e", 0, 0, 0.3128]], "relaxed_in": "r²SCAN+rVV10", "starting_structure": "a calculated one from the Alexandria database"}, "ground_state": {"method": "r²SCAN+rVV10", "program": "dft", "energy_above_hull_meV_per_atom": 13, "magnetic_order": "none"}, "notes_on_the_results": {"notes": ["By Löwdin's projections, Sb's p orbital along the axis of Vzz holds 1.44 electrons, and the two across it 0.98 each on average. These counts move charge from anions to cations, so they compare only between sites with like neighbours, and to about 0.03 electron. In our tests such counts followed large changes of a gradient, but not always those of about 10%.", "At La and Te, a coarser mesh of k-points may change the gradient by up to a quarter, or by 0.04 × 10²¹ V/m² where it is small.", "The remaining notes are on the crystal's structure and ground state.", "The crystal lies 13 meV per atom above another structure of this formula, one from the Materials Project in space group P4/nmm."]}, "run_times": {"this_property": ["r²SCAN+rVV10 single point with electric field gradients (6 atoms, 2,352 k-points): 11 s on 16 vCPUs (AMD EPYC).", "r²SCAN+rVV10 single point with electric field gradients (6 atoms, 1,125 k-points): 50 s on 4 vCPUs (Intel Xeon).", "r²SCAN+rVV10 single point (6 atoms, 512 k-points): 39 s on 4 vCPUs (Intel Xeon).", "Together these used 8.9 vCPU-minutes."]}}